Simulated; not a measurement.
{"formula": "C17H12O5", "space_group": "P-1", "property": "relaxed structure and formation energy", "method": {"name": "r²SCAN+rVV10", "program": "dft", "known_error": "On molecular and organic crystals with hydrogen in our tests, none with a Hubbard U, it put 14 formation energies 0.1 eV per atom below their measured enthalpies, and made volumes 5% too small, on average. Its competing phases and elements may have used any of our builds. Put on one zero, their energies agreed within 0.13 meV per atom in nine of ten, but about one magnetic run in fifty ended in another state."}, "notes": ["The hull is built from a list of measured and predicted phases of these elements, in the same method. Most of those were relaxed by a learned potential and then loosely by DFT, which in a few left the potential's cell as it was.", "The formation energy leaves out zero-point energy, which matters with so much hydrogen.", "The cohesive energy is relative to free atoms, and not to free molecules.", "An organic compound can lie far above the hull and still keep, since its bonds change only over high barriers.", "The groups are judged by their atoms' distances, and leave out bonds to metals.", "A label such as C1 counts that element's sites, in the structure's order.", "The formation energy is relative to graphite, H₂ molecules and O₂ molecules.", "Our list of phases has no other structure of this formula, so none was compared.", "In a crystal of molecules, the gap in r²SCAN+rVV10 was typically 35 to 45% narrower than by G₀W₀ in our tests."], "caution": "Some of these results are doubtful; see the notes after them.", "values": {"formation_energy_eV_per_atom": -0.25, "energy_above_hull_meV_per_atom": 240, "cohesive_energy_eV_per_atom": 5.35, "band_gap_eV": 2.61, "gap_is_direct": false, "least_direct_gap_eV": 2.88, "density_g_per_cm3": 1.56, "volume_Å3_per_atom": 9.29, "magnetic_order": "none", "covalent_groups_of_non_metals_per_formula_unit": {"C17H12O5": 1}, "dimensions_of_bonding": 0, "is_polar": false, "nearest_neighbours_Å": {"C–H": 1.08, "C–O": 1.21, "C–C": 1.35}, "neighbours": {"C1, C5 and C16": "2 C at 1.35 to 1.43 Å and 1 O at 1.35 to 1.38 Å", "C2 and C9": "3 C at 1.39 to 1.46 Å", "C3, C6, C7, C8, C10, C12, C13, C14 and C17": "1 H at 1.08 Å and 2 C at 1.35 to 1.44 Å (C–C–C 119 to 122°)", "C4 and C15": "2 O (1 at 1.21 to 1.22 and 1 at 1.37 to 1.38 Å) and 1 C at 1.44 to 1.46 Å", "C11": "3 H at 1.09 Å and 1 O at 1.43 Å", "H1, H2, H3, H4, H5, H6, H7, H8, H9, H10, H11 and H12": "1 C at 1.08 to 1.09 Å", "O1 and O5": "1 C at 1.21 to 1.22 Å", "O2, O3 and O4": "2 C at 1.35 to 1.43 Å (117 to 123° apart)"}, "lowest_mixture_of_other_formulas": [{"formula": "C", "share_of_atoms": 0.485}, {"formula": "H2O", "space_group": "R-3", "share_of_atoms": 0.441, "formation_energy_eV_per_atom": -1.067, "structure_is_from": "the Materials Project"}, {"formula": "CH4", "space_group": "I-43m", "share_of_atoms": 0.073, "formation_energy_eV_per_atom": -0.258, "structure_is_from": "the Materials Project"}], "energy_above_that_mixture_meV_per_atom": 240}, "structure": {"cell": {"a": 3.962, "b": 10.691, "c": 15.124, "alpha": 86.05, "beta": 83.13, "gamma": 84.03}, "sites": [["C", "2i", -0.006, 0.3467, 0.1391], ["C", "2i", 0.0724, 0.7823, 0.8438], ["C", "2i", 0.061, 0.0044, 0.1063], ["C", "2i", 0.1081, 0.5581, 0.7221], ["C", "2i", 0.1007, 0.1324, 0.0959], ["C", "2i", 0.1558, 0.039, 0.8224], ["C", "2i", 0.2109, 0.3842, 0.0686], ["C", "2i", 0.2437, 0.4389, 0.5893], ["C", "2i", 0.2854, 0.448, 0.6787], ["C", "2i", 0.2921, 0.8287, 0.7722], ["C", "2i", 0.2956, 0.8728, 0.5451], ["C", "2i", 0.3313, 0.9559, 0.7613], ["C", "2i", 0.3744, 0.7518, 0.3234], ["C", "2i", 0.3885, 0.3364, 0.5425], ["C", "2i", 0.3855, 0.2947, 0.0081], ["C", "2i", 0.4198, 0.7601, 0.4132], ["C", "2i", 0.4802, 0.3512, 0.7225], ["H", "2i", 0.0936, 0.515, 0.557], ["H", "2i", 0.1583, 0.9623, 0.5636], ["H", "2i", 0.191, 0.1386, 0.8149], ["H", "2i", 0.2033, 0.941, 0.0595], ["H", "2i", 0.1799, 0.7953, 0.5844], ["H", "2i", 0.2192, 0.8269, 0.2913], ["H", "2i", 0.2622, 0.4821, 0.0573], ["H", "2i", 0.3528, 0.3325, 0.4729], ["H", "2i", 0.4373, 0.7634, 0.7272], ["H", "2i", 0.5047, 0.9906, 0.7063], ["H", "2i", 0.484, 0.6436, 0.2079], ["H", "2i", 0.5629, 0.8716, 0.5569], ["O", "2i", 0.0853, 0.3622, 0.3116], ["O", "2i", 0.1778, 0.5612, 0.8086], ["O", "2i", 0.2676, 0.8645, 0.4522], ["O", "2i", 0.3171, 0.1707, 0.0248], ["O", "2i", 0.4073, 0.6832, 0.0556]], "relaxed_in": "r²SCAN+rVV10", "before_relaxation": {"source": "a measured one from the Crystallography Open Database", "space_group": "P-1", "cell": {"a": 4.371, "b": 10.535, "c": 15.193, "alpha": 85.22, "beta": 83.69, "gamma": 81.89}, "sites": [["C", "2i", 0.0098, 0.351, 0.1371], ["C", "2i", 0.0601, 0.7784, 0.8473], ["C", "2i", 0.067, 0.0034, 0.1074], ["C", "2i", 0.0876, 0.5505, 0.7267], ["C", "2i", 0.1068, 0.1321, 0.0973], ["C", "2i", 0.1473, 0.036, 0.8273], ["C", "2i", 0.2172, 0.3853, 0.0722], ["C", "2i", 0.2264, 0.4342, 0.5939], ["C", "2i", 0.2683, 0.4427, 0.6811], ["C", "2i", 0.2795, 0.8217, 0.7813], ["C", "2i", 0.2844, 0.8667, 0.5473], ["C", "2i", 0.3223, 0.949, 0.7719], ["C", "2i", 0.3722, 0.7498, 0.3262], ["C", "2i", 0.3792, 0.3351, 0.5454], ["C", "2i", 0.3849, 0.2919, 0.0139], ["C", "2i", 0.421, 0.7567, 0.4139], ["C", "2i", 0.4725, 0.3499, 0.7215], ["H", "2i", 0.0905, 0.4973, 0.5665], ["H", "2i", 0.1599, 0.9429, 0.568], ["H", "2i", 0.1758, 0.1222, 0.8199], ["H", "2i", 0.1839, 0.9448, 0.0703], ["H", "2i", 0.2141, 0.7924, 0.58], ["H", "2i", 0.2344, 0.8125, 0.2992], ["H", "2i", 0.255, 0.4704, 0.0641], ["H", "2i", 0.3468, 0.3309, 0.4862], ["H", "2i", 0.3965, 0.7639, 0.7437], ["H", "2i", 0.4692, 0.9768, 0.7283], ["H", "2i", 0.4946, 0.6455, 0.2195], ["H", "2i", 0.4977, 0.8692, 0.556], ["O", "2i", 0.1068, 0.3712, 0.3043], ["O", "2i", 0.1598, 0.5534, 0.8118], ["O", "2i", 0.2567, 0.8598, 0.4548], ["O", "2i", 0.323, 0.1675, 0.03], ["O", "2i", 0.4192, 0.6879, 0.0469]]}}, "measured": ["Measured at 298 K: a = 4.371 Å, b = 10.535 Å, c = 15.193 Å, α = 85.22°, β = 83.69° and γ = 81.89° (Abou et al., Acta Crystallographica E, 2012; COD 2237102). The relaxed volume is 8.0% smaller. In the measured cell, the relaxed fractional coordinates put every atom but H within 0.18 Å of its measured place, and every H within 0.38 Å. A measured place of H is often rough, above all where it was found with X-rays, which hardly see H and put it too near the atom that it is bonded to."], "notes_on_the_results": {"notes": ["DFT reaches this structure both by itself and after a learned potential has taken the relaxation's first steps. No distortion of lower symmetry was looked for, except any that an order of spins or orbitals brings, so the crystal may be unstable against one.", "Its volume ends 8% smaller and its cell's a ends 9% shorter than in the measured structure from which it began. The calculation leaves out thermal and zero-point expansion.", "The strongest bonds, judged by their lengths, form separate C₁₇H₁₂O₅ groups, and the shortest contact between those is H–H at 2.01 Å. Between atoms other than H it is C–O at 3.23 Å.", "No moments survive from a start with parallel spins.", "The band gap is indirect, from the zone-boundary point k = (0.5, 0, 0) to the zone-boundary point k = (0, 0, 0.5). The least direct gap lies at the zone-boundary point k = (0, 0, 0.5). Here k is in the reciprocal axes of the conventional cell."]}, "run_times": {"relaxation_and_ground_state": ["The learned potential PET-MAD, first guess at the structure, which DFT may not use (68 atoms): 63 s on 4 vCPUs (AMD EPYC).", "r²SCAN+rVV10 single point, 2 runs (68 atoms, spin-polarised): 22 s (16 k-points) and 40 s (20 k-points) on 16 vCPUs (Intel Xeon).", "r²SCAN+rVV10 relaxation, 5 runs (68 atoms): from 15 s (64 k-points, 2 steps) to 56 s (16 k-points, 13 steps) on 16 vCPUs, summing to 2.5 min.", "r²SCAN+rVV10 single point with band energies, 2 runs (68 atoms, 20 k-points): 15 s (bands at 70 k-points) and 27 s (bands at 14 k-points) on 16 vCPUs.", "Together these used 72 vCPU-minutes."]}}